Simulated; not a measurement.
{"formula": "CaAuZn2", "space_group": "Cmcm", "property": "Bader charges", "method": {"name": "r²SCAN, with Bader's analysis of the density", "program": "our DFT code", "known_error": "In our tests on over 100 crystals, our DFT code's and VASP's mean charges of an element differed by 0.01 e in the median, and by about 0.3 e at most, in perchlorates, where our DFT code's match a calculation with all the electrons."}, "notes": ["Sites are numbered by element in the order of the structure's list, and are given only where an element's atoms differ by 0.05 e or more.", "A Bader charge is not an oxidation state: in a salt it's usually smaller, and in an alloy it also counts how the atoms share the space.", "Our own script averages the atoms' charges, and gives any maximum of the density on a bond between two like atoms of a non-metal or metalloid to those atoms.", "Electrons between the atoms, as in an electride, count as an atom's unless the density has a maximum there.", "The values leave out spin–orbit coupling."], "values": {"mean_charges_e": {"Ca": 1.42, "Au": -1.27, "Zn": -0.08}, "charges_of_unlike_sites_e": {"Zn1": -0.02, "Zn2": -0.34, "Zn3": 0.02}, "mean_basin_volumes_Å3": {"Ca": 14.2, "Au": 28.3, "Zn": 19.1}}, "structure": {"cell": {"a": 4.26, "b": 16.166, "c": 9.39}, "sites": [["Ca", "4a", 0, 0, 0], ["Ca", "4c", 0, 0.1958, 0.25], ["Au", "8f", 0, 0.3535, 0.5243], ["Zn", "4c", 0, 0.3979, 0.25], ["Zn", "4c", 0, 0.5533, 0.25], ["Zn", "8f", 0, 0.1902, 0.6133]], "relaxed_in": "r²SCAN", "starting_structure": "a calculated one from the Alexandria database"}, "ground_state": {"method": "r²SCAN", "program": "our DFT code", "energy_above_hull_meV_per_atom": 50, "magnetic_order": "none"}, "run_times": {"this_property": ["Our DFT code, r²SCAN single point with Bader charges (16 atoms, 270 k-points): 41 s on 16 vCPUs (Intel Xeon)."]}}